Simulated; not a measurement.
{"formula": "Li2ZnCl4", "space_group": "Pnma", "property": "lattice thermal conductivity", "of": {"temperature_K": 600}, "method": {"name": "the phonons' Boltzmann equation with three-phonon, four-phonon and isotope scattering, and wave-like tunnelling between branches, on forces from r²SCAN", "program": "The DFT code, phono3py 4.13 and FourPhonon 1.3, with our own scripts for the force constants", "known_error": "In our tests near 300 K, some in PBEsol, crystals that were too anharmonic for this method or had imaginary modes came out at 0.3 to 4 times the measured value."}, "notes": ["An element's sites are numbered in the order in which the structure lists them.", "Wavevectors q are in the reciprocal axes of the conventional cell.", "The remaining notes are on the crystal's structure and ground state.", "The gap of a halide in r²SCAN is typically 25 to 35% too narrow, by our tests."], "caution": "Some of these results are doubtful; see the notes after them.", "structure": {"cell": {"a": 12.722, "b": 7.383, "c": 6.082}, "sites": [["Li", "4a", 0, 0, 0], ["Li", "4c", 0.2311, 0.25, 0.4943], ["Zn", "4c", 0.4113, 0.25, 0.9166], ["Cl", "4c", 0.074, 0.25, 0.7462], ["Cl", "4c", 0.411, 0.25, 0.2837], ["Cl", "8d", 0.1657, 0.5071, 0.2509]], "relaxed_in": "r²SCAN", "starting_structure": "a measured one from the Crystallography Open Database"}, "values": {"conductivity_W_per_m_K": null}, "ground_state": {"method": "r²SCAN", "program": "dft", "energy_above_hull_meV_per_atom": 0, "magnetic_order": "none"}, "notes_on_the_results": {"notes": ["The conductivity isn't settled, since in displacements as large as thermal motion's at 600 K the cubic forces are 36.5% of the harmonic ones, and we trust force constants of the lattice at rest only up to 30%. The fitted force constants give no imaginary phonon.", "Its phonons' widths are on average 41.5% of their frequencies, counting none as over 100%, where we trust this perturbation theory only up to 8%. Without four-phonon scattering, whose calculated rates are unsure once they are so high, the mean width would be 19.0%. The solution itself came to 0.52 W/(m K), as a mean over directions. That and the figures below may be far off, and count as no values. In our tests, crystals that were too anharmonic mostly came out at 0.4 to 0.9 times their measured conductivities, but CuI at 4 times. The force constants were fitted to the forces in 50 randomly displaced supercells, with Born charges found by perturbation theory with r²SCAN.", "By direction, the solution came to 0.43 W/(m K) along a, 0.54 along b and 0.58 along c.", "The heat capacity is 1.99 MJ/(m³ K). In displacements as large as classical thermal motion's, the cubic forces are 36% of the harmonic ones. The strongest bonds set that figure, which says little of a loosely held atom. Over all the modes, most of which carry little heat, the phonons' widths are on average 41.5% of their frequencies, and would be 19.0% without four-phonon scattering. Four-phonon collisions make 34% of the scattering of those that carry the heat.", "Half of the heat is carried by phonons below 40 cm⁻¹, and nine tenths below 98, in a spectrum that reaches 368. Half is carried by free paths of over 2.3 nm, in modes that hold 0.85% of the heat capacity. Half is carried by phonons that are faster than 2.1 km/s, and half by those that live longer than 1.0 ps. These medians follow whichever modes still carry the heat, so more scattering can raise them.", "By frequency, 51% of the heat is carried below 40 cm⁻¹, and from there, in steps of 20 cm⁻¹, the shares are 25, 9, 5, 3, 2 and 1%, with 4% above 160. By branch, counted from the lowest at each wavevector, the first 6 carry 20, 29, 12, 8, 6 and 2%, and the other 78 together 23%.", "These are the 8 modes with the largest shares of the heat on this mesh of 189 wavevectors, each with its number of equivalent wavevectors, its frequency, speed and lifetime, and their joint share: branch 2 at q = (0, 1/7, 1/9), ×4, 23 cm⁻¹, 2.6 km/s, 5.0 ps, 4.4%; branch 2 at q = (1/3, 1/7, 1/9), ×8, 31 cm⁻¹, 2.4 km/s, 1.9 ps, 3.1%; branch 3 at q = (0, 1/7, 0), ×2, 25 cm⁻¹, 3.7 km/s, 3.0 ps, 3.1%; branch 2 at q = (1/3, 0, 1/9), ×4, 28 cm⁻¹, 2.5 km/s, 2.6 ps, 2.8%; branch 3 at q = (0, 1/7, 1/9), ×4, 36 cm⁻¹, 4.1 km/s, 1.0 ps, 2.3%; branch 3 at q = (0, 0, 1/9), ×2, 30 cm⁻¹, 4.9 km/s, 1.3 ps, 2.1%; branch 5 at q = (1/3, 1/7, 1/9), ×8, 46 cm⁻¹, 3.1 km/s, 0.75 ps, 2.0%; branch 1 at q = (1/3, 1/7, 1/9), ×8, 26 cm⁻¹, 2.0 km/s, 1.7 ps, 2.0%. The modes nearest Γ also stand for the longer waves that the mesh misses, so their shares, and those of the lowest frequencies, depend on the mesh. The four-phonon rates are sampled at random, so the lifetime and share of a mode that is scattered mostly that way can be far off.", "It would be 21% higher without four-phonon scattering, the same with one isotope of each element, and the same by relaxation times. Tunnelling between modes gives 68% of it, or 0.35 W/(m K), which is left out of the shares of the heat above. Our own correction for the longest sound waves, which phono3py's mesh samples poorly, gives 5% of the conductivity. In grains of 100 nm, whose walls scatter every phonon, it is 0.51 W/(m K), or 98% as much. That includes 0.35 W/(m K) of tunnelling, which was calculated again with the walls' scattering added to the modes' widths. Of the heat in those grains, tunnelling aside, half is carried below 41 cm⁻¹ and nine tenths below 102, and the lowest three branches carry 60%. With tunnelling, the conductivity within such a grain is 0.43 W/(m K) along a, 0.53 along b and 0.57 along c. Tunnelling isn't calculated again for the mean values without four-phonon scattering and with one isotope of each element, but is held at 0.35 W/(m K).", "By the fitted force constants, the lowest optical mode at Γ is 36 cm⁻¹, moving the atoms mostly along b, with 56% of its kinetic energy on Cl (34% on Cl3 and 13% on Cl1) and 39% on Zn; and the lowest mode of the waves that double the cell, at q = (1/2, 0, 0), is 25 cm⁻¹, moving the atoms mostly along b, with 61% of its kinetic energy on Cl (33% on Cl3 and 15% on Cl1) and 33% on Zn. Under 40 cm⁻¹ the fit can be off by tens of cm⁻¹, and can hide a weak instability. A mode can be low because its atoms are heavy, so these shares needn't show which atom is held most loosely.", "At 600 K its phonons are strongly damped. Heat then also shifts their frequencies, which is left out, and can change the value by a third or more.", "A separate calculation of its harmonic spectrum, by frozen waves, found no imaginary mode at its own wavevectors."]}, "run_times": {"this_property": ["Drawing of randomly displaced supercells: 3 s on 4 vCPUs (AMD EPYC).", "r²SCAN single point, 54 runs: from 6 s (112 atoms, 2 k-points) to 31 s (140 atoms, 6 k-points) on 16 vCPUs (AMD EPYC), summing to 12 min.", "r²SCAN DFPT permittivity and Born charges with their ground state (28 atoms, 18 k-points, further k-points of its own for the field's response): 18 s on 16 vCPUs (AMD EPYC).", "phono3py and FourPhonon, phonon Boltzmann transport with three-phonon scattering and randomly sampled four-phonon processes, after a fit of force constants to given forces (28 atoms, 189 three-phonon q-points): 7.6 min on 16 vCPUs (AMD EPYC).", "Together these used 5.2 vCPU-hours."]}}